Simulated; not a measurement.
{"formula": "Pa3Pu2O9", "space_group": "I-4m2", "property": "relaxed structure and formation energy", "method": {"name": "r²SCAN+U (U = 1 eV on Pu)", "program": "dft", "known_error": "On 18 oxides and halides of Np and Pu in our tests, each left out of the fit of its elements' energies, it missed measured formation enthalpies by 0.04 eV per atom on average, but, partly against estimated enthalpies, it put some halides 0.05 to 0.27 too low."}, "notes": ["A learned potential took the relaxation's first steps, and DFT finished it. No distortion of lower symmetry was looked for, except any that an order of spins or orbitals brings, so the crystal may be unstable against one.", "The values with spin–orbit coupling rest on a further run, with no atom moved and the spins started along c. All the others leave it out.", "The hull is built from a list of measured and predicted phases of these elements, in the same method. Most of those were relaxed by a learned potential and then loosely by DFT, which in a few left the potential's cell as it was.", "The energies of the metals with a U, and of O₂, F₂ and Cl₂, each have a shift that is fitted to measured formation enthalpies.", "The density takes Pu's mass number as 244.", "The states at the Fermi level are averaged over about 0.1 eV.", "A label such as Pa1 counts that element's sites, in the structure's order.", "The formation energy is relative to tetragonal Pa, Pu's fitted energy and O₂'s fitted energy.", "Our list of phases has no other structure of this formula, so none was compared.", "Few compounds of Pa have been made, so a missing competing phase is likelier than usual.", "A partly filled 5f shell has several states in r²SCAN, and a calculation can end in one that is up to 0.1 eV per atom above the lowest, with another gap and another ranking of the magnetic orders.", "The moments on protactinium and plutonium are the spins alone, without the orbital moment, which opposes the spin and is usually as large or larger. The real moments on protactinium and plutonium, and their order, may be quite different, or they may vanish. With five 5f electrons plutonium's real moment is about 1 μB at most, and with six it is zero, so a larger spin here doesn't mean a larger real moment.", "Protactinium and plutonium have no stable isotopes, so this crystal is radioactive.", "The formation energy isn't corrected for spin–orbit coupling.", "r²SCAN+U can choose the wrong magnetic order, or give one to a crystal that really has none."], "caution": "Some of these results are doubtful; see the notes after them.", "values": {"formation_energy_eV_per_atom": -3.789, "energy_above_hull_meV_per_atom": 28, "band_gap_eV": 0.0, "states_at_fermi_level_per_eV_per_atom": 0.28, "unenhanced_sommerfeld_coefficient_mJ_per_K2_per_mol_of_atoms": 0.66, "density_g_per_cm3": 10.77, "volume_Å3_per_atom": 14.59, "magnetic_order": "ferromagnetic", "kind_of_order_is_decided_in_this_method": true, "net_moment_μB_per_formula_unit": 13.0, "band_gap_with_spin_orbit_eV": 0.0, "states_at_fermi_level_with_spin_orbit_per_eV_per_atom": 0.6, "dimensions_of_bonding": 3, "is_polar": false, "nearest_neighbours_Å": {"Pa–O": 2.26, "Pu–O": 2.38}, "neighbours": {"Pa1 and Pa2": "8 O at 2.26 to 2.42 Å [PaO₈ cube]", "Pu": "6 O (4 at 2.38 and 2 at 2.45 Å)", "O1": "4 Pu at 2.38 Å", "O2 and O4": "4 Pa at 2.34 to 2.42 Å", "O3 and O5": "2 Pa at 2.26 to 2.32 Å and 2 Pu at 2.38 to 2.45 Å"}, "shortest_distances_of_other_pairs_Å": {"Pa–Pu": 3.83, "Pa–Pa": 3.85, "Pu–Pu": 3.85}, "lowest_mixture_of_other_formulas": [{"formula": "Pa3PuO8", "space_group": "Pm-3m", "share_of_atoms": 0.643, "formation_energy_eV_per_atom": -3.963, "structure_is_from": "Alexandria"}, {"formula": "PaPuO4", "space_group": "P4/mmm", "share_of_atoms": 0.321, "formation_energy_eV_per_atom": -3.952, "structure_is_from": "the Materials Project"}, {"formula": "Pu", "share_of_atoms": 0.036}], "energy_above_that_mixture_meV_per_atom": 28}, "structure": {"cell": {"a": 3.851, "c": 27.541}, "sites": [["Pa", "2a", 0, 0, 0], ["Pa", "4e", 0, 0, 0.399], ["Pu", "4e", 0, 0, 0.199], ["O", "2c", 0, 0.5, 0.25], ["O", "4f", 0, 0.5, 0.0481], ["O", "4f", 0, 0.5, 0.1441], ["O", "4f", 0, 0.5, 0.5501], ["O", "4f", 0, 0.5, 0.6481]], "relaxed_in": "r²SCAN+U (U = 1 eV on Pu)", "before_relaxation": {"source": "a calculated one from the Alexandria database", "space_group": "I-4m2", "cell": {"a": 3.855, "c": 27.384}, "sites": [["Pa", "2a", 0, 0, 0], ["Pa", "4e", 0, 0, 0.3979], ["Pu", "4e", 0, 0, 0.1991], ["O", "2c", 0, 0.5, 0.25], ["O", "4f", 0, 0.5, 0.0483], ["O", "4f", 0, 0.5, 0.1453], ["O", "4f", 0, 0.5, 0.5506], ["O", "4f", 0, 0.5, 0.65]]}}, "notes_on_the_results": {"notes": ["Through its 8 O, Pa1 shares edges with 12 Pa. Through its 8 O, Pa2 shares edges with 8 Pa and 4 Pu. Through its 6 O, Pu shares edges with 4 Pa and 2 Pu, and corners with 6 Pu (Pu–O–Pu 108 to 110°).", "The lowest calculated mixture of competing phases rests on the fitted energy of Pu, with which that metal's compounds can be off by 1 eV for each of its atoms. Alloys and other metal-rich compounds of Pu are left out in r²SCAN+U, and one of them might lower the mixture.", "An order of the f orbitals shifts atoms by up to 0.01 Å, which is averaged out in the structure that is given.", "Occupations of the f shells' natural orbitals, out of 1 for each spin, with U = 1 eV on Pu: Pu, majority 0.99 × 3, 0.97, 0.96, 0.23, 0.06 and minority 0.05, 0.03, 0.02 × 3, 0.01 × 2. These 5f orbitals are found without spin–orbit coupling, which would mix them, so the real states are combinations of them.", "The electrons with a U may settle in several states, and this is the lowest that a search found in this cell. The orbitals with a U have less symmetry than the starting structure, and the atoms were free to follow.", "It has no gap, as the valence and conduction bands overlap, by at least 0.49 eV. r²SCAN puts the filled 5f levels of protactinium too high and the empty ones too low, which can close a gap, and then makes its magnetic order unreliable. Such salts are usually insulators, so the real crystal may well have a gap.", "With spin–orbit coupling it has no gap, as the valence and conduction bands, of both spins together, overlap by at least 0.28 eV. Without it there is none, as they overlap by at least 0.47 eV. The two overlaps come from different k-points, so a change in them needn't all be the coupling's. Spin–orbit coupling's change in the states at the Fermi level is so large that it may come from a sharp peak in the density of states, and is then unreliable."]}, "run_times": {"relaxation_and_ground_state": ["The learned potential PET-OMat, first guess at the structure, which DFT may not use (14 atoms): 6 s on 4 vCPUs (AMD EPYC).", "r²SCAN+U single point, 6 runs (14 atoms, spin-polarised): from 58 s (25 k-points, light settings) to 9.2 min (49 k-points) on 4 vCPUs (Intel Xeon), summing to 24 min.", "r²SCAN+U single point, 34 runs (spin-polarised, light settings): from 83 s (14 atoms, 150 k-points) to 31 min (56 atoms, 50 k-points) on 16 vCPUs, summing to 3.3 h.", "r²SCAN+U single point, 2 runs (56 atoms, 50 k-points, spin-polarised, light settings): 30 to 58 min each on 32 vCPUs (Intel Xeon).", "r²SCAN+U search for the lowest filling of the orbitals, 3 runs (14 atoms, spin-polarised, light settings): from 3.6 min (20 k-points) to 7.2 min (25 k-points) on 4 vCPUs (Intel Xeon), summing to 14 min.", "r²SCAN+U relaxation, 7 runs (spin-polarised): from 11 min (14 atoms, 450 k-points, 4 steps) to 53 min (28 atoms, 98 k-points, 10 steps) on 16 vCPUs, summing to 2.8 h.", "r²SCAN+U relaxation (56 atoms, 60 k-points, spin-polarised, 8 steps): 2.6 h on 32 vCPUs (Intel Xeon).", "r²SCAN+U relaxation, with its SCF unconverged (14 atoms, 200 k-points, spin-polarised): 3.1 min on 16 vCPUs (AMD EPYC).", "r²SCAN+U single point, with its SCF unconverged (56 atoms, 50 k-points, spin-polarised, light settings): 13 min on 16 vCPUs (AMD EPYC).", "r²SCAN+U single point with band energies, 3 runs (14 atoms, 484 k-points, spin-polarised): from 11 min (bands at 39 k-points) to 13 min (bands at 26 k-points) on 16 vCPUs (Intel Xeon), summing to 36 min.", "r²SCAN+U single point with density of states (14 atoms, 128 k-points, 1,024-point k-mesh for the density of states, spin-polarised): 7.6 min on 16 vCPUs (Intel Xeon).", "r²SCAN+U+SOC single point with density of states (14 atoms, 128 k-points, 1,024-point k-mesh for the density of states): 32 min on 16 vCPUs (Intel Xeon).", "r²SCAN+U+SOC single point with band energies (14 atoms, 128 k-points, bands at 18 k-points): 19 min on 16 vCPUs (Intel Xeon).", "Together these used 261 vCPU-hours."]}}